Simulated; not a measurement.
{"formula": "CePt", "space_group": "Cmcm", "property": "relaxed structure and ground state", "method": {"name": "AM05", "program": "VASP 6.6.1", "in_general": "The crystal is relaxed with density functional theory in VASP, a plane-wave PAW code, using AM05, a GGA functional, with spin. DFT starts from a learned potential's guess (PET-MAD or PET-OMat) where that lies near the starting structure, and from the starting structure too where the guess goes far. A few collinear magnetic orders are tried wherever a moment survives, and the relaxation keeps the starting symmetry unless such an order lowers it. All this is at 0 K, for perfectly ordered crystals, without zero-point energy, spin–orbit coupling, a Hubbard U or long-range dispersion forces. VASP gives the energies, forces and stresses, and our own optimiser moves the atoms and the cell, with the stress corrected for the finite cutoff."}, "notes": ["Ce's 4f electrons are in the valence. Functionals often place such levels poorly, and we haven't tested AM05 on them."], "caution": "Some of these results are doubtful; see the notes after them.", "structure": {"cell": {"a": 3.789, "b": 10.921, "c": 4.344}, "sites": [["Ce", "4c", 0, 0.1366, 0.25], ["Pt", "4c", 0, 0.4062, 0.25]], "relaxed_in": "AM05", "starting_structure": "a measured one from the Crystallography Open Database", "before_relaxation": {"space_group": "Cmcm", "cell": {"a": 3.884, "b": 10.845, "c": 4.516}, "sites": [["Ce", "4c", 0, 0.1362, 0.25], ["Pt", "4c", 0, 0.414, 0.25]]}}, "values": {"volume_Å3_per_atom": 22.47, "density_g_per_cm3": 12.38, "formation_energy_eV_per_atom": -0.938, "band_gap_eV": 0.0, "magnetic_order": "ferromagnetic", "net_spin_moment_μB_per_formula_unit": 0.41, "largest_atomic_spin_moment_μB": 0.36}, "measured": ["Measured at an unlisted temperature: a = 3.884 Å, b = 10.845 Å and c = 4.516 Å (Blanco et al., Journal of Magnetism and Magnetic Materials 108, 51, 1992; COD 1539783). The relaxed volume is 5.5% smaller. In the measured cell, the relaxed fractional coordinates put every atom within 0.09 Å of its measured place."], "notes_on_the_results": {"notes": ["Relaxed CePt: space group Cmcm, 4 atoms in the primitive cell, 22.47 Å³ per atom, 12.38 g/cm³", "Neighbours: Ce has 7 Pt (4 at 2.92, 1 at 2.94 and 2 at 3.15 Å) and 8 Ce (2 at 3.69, 2 at 3.79 and 4 at 3.80 Å). Pt has 7 Ce (4 at 2.92, 1 at 2.94 and 2 at 3.15 Å) and 2 Pt at 2.99 Å.", "Formation energy: −0.938 eV per atom, from fcc Ce (space group Fm-3m) and fcc Pt (space group Fm-3m).", "Magnetism: undecided, since the lowest states are too close to rank with confidence. One has no moments, and the results here are for another, which is ferromagnetic, with a net moment of 0.41 μB per formula unit (μ₀M = 0.107 T). The moments within atomic spheres, whose radii are about 0.4 of each atom's shortest bond and so grow with it, are Ce 0.36 μB. DFT often gives a metal weak moments that the real one lacks, so these may not be real.", "This is the lowest state found from ten collinear starts. On the structure relaxed from parallel spins, rougher runs with fewer k-points give the states these energies in meV per Ce: parallel, 0; no moments, +4.1. With each relaxed and with the full k-points, the best other state lies 1.9 meV per Ce higher.", "Band gap (AM05): none, so it is a metal. The density of states at the Fermi level, averaged over about 0.1 eV, is 2.44 per eV per atom. Its spin polarisation is 46%, in favour of the majority spin."]}, "run_times": {"this_calculation": ["VASP, AM05 single point, 20 runs (light settings): from 18 s (4 atoms, 240 k-points) to 3.0 min (8 atoms, 144 k-points, spin-polarised) on 16 vCPUs, summing to 27 min.", "The learned potential PET-OMat, finite-difference Hessian to precondition DFT's relaxation, 5 runs (4 atoms): 11 to 13 s each on 4 vCPUs (AMD EPYC), summing to 59 s.", "VASP, AM05 relaxation, 5 runs (4 atoms): from 71 s (200 k-points, 4 steps) to 11 min (1,200 k-points, spin-polarised, 3 steps) on 16 vCPUs, summing to 25 min.", "VASP, AM05 single point with band energies (4 atoms, 1,200 k-points, bands at 238 k-points, spin-polarised): 3.5 min on 16 vCPUs (Intel Xeon).", "Together these used 15 vCPU-hours."]}}